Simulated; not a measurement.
{"material": "Si₀.₉₆₈₇₅Sn₀.₀₃₁₂₅/Si₀.₄₃₇₅Ge₀.₅₆₂₅ on Si(001)", "family": "junctions of silicon, germanium and tin", "design": {"substrate": "Si", "face": "001", "first": "Si0.96875Sn0.03125", "second": "Si0.4375Ge0.5625"}, "junction": "Si₀.₉₆₈₇₅Sn₀.₀₃₁₂₅/Si₀.₄₃₇₅Ge₀.₅₆₂₅ on Si(001)", "substrate": "Si", "face": "001", "method": "VASP. Each layer is strained to the substrate's lattice and relaxed in r²SCAN+rVV10. Its band edges are HSE06's, plus the shift that spin–orbit coupling gives the valence edge in r²SCAN. A superlattice of the two, relaxed in r²SCAN, lines them up. An alloy's conduction edge is the centre of its lowest unfolded valley. Its valence edge comes from the centre of its cell's three top levels, split again by the standard three-band formula, with its parents' calculated splitting under this strain and the cell's own strength of spin–orbit coupling.", "check_against_measurements": {"summary": "Against 19 measured junctions on (001), the barrier for holes missed by 0.10 eV on average, which passed narrowly. Most were measured by only one laboratory each, 17 have pure silicon as one side, and only three differ in tin, by up to 10%. The four barriers for electrons all join silicon to alloys with at most 35% germanium, so those in germanium-rich or tin alloys are unchecked, as are junctions of germanium with its tin alloys, the (110) face and the gaps.", "properties": {"barrier for holes": {"bar": "met", "least_change_taken_as_resolved": "0.2 eV"}, "barrier for electrons": {"bar": "missed, with only four measured junctions against the six needed, though those were 0.05 eV off on average", "least_change_taken_as_resolved": "0.2 eV"}}}, "limits": "The atoms are at rest and the interfaces abrupt. Each layer is taken as coherent and uniform, whether or not it could be grown so. This method's gaps are mostly too small, by up to about 0.3 eV in cubic III–V compounds, 0.5 in cubic II–VI ones and 0.9 in ZnO, so it can close a narrow gap that is really open. Against the centre of the top levels in cells of 256 atoms, in r²SCAN without spin–orbit coupling, an alloy's valence edge was mostly within 0.04 eV, but up to 0.12 too low in alloys of very unlike anions, whose highest, partly localised level lay up to 0.18 above it. The small cell also mixes the valleys, so the conduction edge can lie 0.3 eV above the cell's lowest level, and is then uncertain by about 0.1.", "definition": "A barrier is the step in energy that a carrier meets in passing from the first layer into the second, as the mean of the superlattice's two interfaces. For electrons it is the second layer's conduction edge less the first's, and for holes the first layer's valence edge less the second's.", "barriers_eV": {"HSE06": {"electrons": 0.209, "holes": -0.415}, "HSE06 with spin–orbit coupling": {"electrons": 0.209, "holes": -0.447}}, "alignment_as_calculated": "of type II, with electrons in the first layer and holes in the second, whose edges lie 0.52 eV apart", "first_layer": {"material": "Si0.96875Sn0.03125", "cell": "one special quasirandom structure of 32 atoms", "unstrained_a_by_Vegards_law_A": 5.466, "mean_strain_in_plane_percent": -0.62, "strain_along_growth_axis_percent": 0.43, "mean_tensile_stress_in_plane_GPa": -1.1, "mean_bond_lengths_A": {"Si–Si": 2.351, "Si–Sn": 2.512}, "band_gap_eV": {"HSE06": 1.004, "HSE06 with spin–orbit coupling": 0.971}, "HSE06_valleys_above_conduction_edge_eV": {"Δ": [0.0, 0.0, 0.08], "X": [0.11, 0.11, 0.18], "L": [1.07, 1.07, 1.07, 1.07], "Γ": [2.11]}, "splitting_of_top_two_valence_bands_from_its_parents_under_this_strain_eV": 0.039, "small_cells_own_highest_level_above_the_valence_edge_eV": 0.014, "structure_before_relaxing": {"cell_A": [[7.682, 0.0, 0.0], [0.0, 7.682, 0.0], [0.0, 0.0, 10.996]], "symbols": ["Si", "Si", "Si", "Si", "Si", "Si", "Si", "Si", "Si", "Si", "Si", "Si", "Si", "Si", "Si", "Si", "Si", "Si", "Si", "Si", "Si", "Si", "Si", "Si", "Si", "Si", "Si", "Si", "Si", "Sn", "Si", "Si"], "positions_A": [[0.0, 0.0, 0.687], [1.92, 0.0, 2.062], [1.92, 1.92, 3.436], [0.0, 1.92, 4.811], [0.0, 0.0, 6.185], [1.92, 0.0, 7.56], [1.92, 1.92, 8.934], [0.0, 1.92, 10.309], [0.0, 3.841, 0.687], [1.92, 3.841, 2.062], [1.92, 5.762, 3.436], [0.0, 5.762, 4.811], [0.0, 3.841, 6.185], [1.92, 3.841, 7.56], [1.92, 5.762, 8.934], [0.0, 5.762, 10.309], [3.841, 0.0, 0.687], [5.762, 0.0, 2.062], [5.762, 1.92, 3.436], [3.841, 1.92, 4.811], [3.841, 0.0, 6.185], [5.762, 0.0, 7.56], [5.762, 1.92, 8.934], [3.841, 1.92, 10.309], [3.841, 3.841, 0.687], [5.762, 3.841, 2.062], [5.762, 5.762, 3.436], [3.841, 5.762, 4.811], [3.841, 3.841, 6.185], [5.762, 3.841, 7.56], [5.762, 5.762, 8.934], [3.841, 5.762, 10.309]]}, "structure_after_relaxing": {"cell_A": [[7.682, 0.0, 0.0], [0.0, 7.682, 0.0], [0.0, 0.0, 10.979]], "symbols": ["Si", "Si", "Si", "Si", "Si", "Si", "Si", "Si", "Si", "Si", "Si", "Si", "Si", "Si", "Si", "Si", "Si", "Si", "Si", "Si", "Si", "Si", "Si", "Si", "Si", "Si", "Si", "Si", "Si", "Sn", "Si", "Si"], "positions_A": [[0.02, -0.0, 0.713], [1.92, -0.0, 2.059], [1.92, 1.901, 3.404], [0.018, 1.9, 4.775], [0.002, 0.0, 6.18], [1.92, -0.0, 7.548], [1.92, 1.919, 8.916], [0.02, 1.902, 10.321], [0.0, 3.841, 0.688], [1.92, 3.841, 2.058], [1.92, 5.781, 3.404], [0.018, 5.782, 4.775], [0.114, 3.841, 6.075], [1.92, 3.841, 7.541], [1.92, 5.763, 8.916], [0.02, 5.78, 10.321], [3.821, -0.0, 0.713], [5.762, -0.0, 2.06], [5.762, 1.92, 3.429], [3.823, 1.9, 4.775], [3.839, 0.0, 6.18], [5.762, 0.0, 7.556], [5.762, 1.807, 9.022], [3.821, 1.902, 10.321], [3.841, 3.841, 0.688], [5.762, 3.841, 2.059], [5.762, 5.762, 3.429], [3.823, 5.782, 4.775], [3.727, 3.841, 6.075], [5.762, 3.841, 7.548], [5.762, 5.875, 9.022], [3.821, 5.78, 10.321]]}}, "second_layer": {"material": "Si0.4375Ge0.5625", "cell": "one special quasirandom structure of 32 atoms", "unstrained_a_by_Vegards_law_A": 5.555, "mean_strain_in_plane_percent": -2.21, "strain_along_growth_axis_percent": 1.36, "mean_tensile_stress_in_plane_GPa": -3.6, "mean_bond_lengths_A": {"Ge–Ge": 2.417, "Si–Ge": 2.376, "Si–Si": 2.338}, "band_gap_eV": {"HSE06": 0.798, "HSE06 with spin–orbit coupling": 0.733}, "HSE06_valleys_above_conduction_edge_eV": {"Δ": [0.0, 0.0, 0.31], "X": [0.14, 0.14, 0.43], "L": [0.56, 0.58, 0.57, 0.54], "Γ": [1.69]}, "splitting_of_top_two_valence_bands_from_its_parents_under_this_strain_eV": 0.1, "small_cells_own_highest_level_above_the_valence_edge_eV": 0.002, "structure_before_relaxing": {"cell_A": [[7.682, 0.0, 0.0], [0.0, 7.682, 0.0], [0.0, 0.0, 11.346]], "symbols": ["Si", "Ge", "Ge", "Si", "Si", "Si", "Ge", "Si", "Ge", "Ge", "Si", "Si", "Ge", "Ge", "Si", "Ge", "Ge", "Si", "Ge", "Si", "Ge", "Si", "Ge", "Ge", "Ge", "Ge", "Si", "Ge", "Ge", "Si", "Si", "Ge"], "positions_A": [[0.0, 0.0, 0.709], [1.92, 0.0, 2.127], [1.92, 1.92, 3.546], [0.0, 1.92, 4.964], [0.0, 0.0, 6.382], [1.92, 0.0, 7.801], [1.92, 1.92, 9.219], [0.0, 1.92, 10.637], [0.0, 3.841, 0.709], [1.92, 3.841, 2.127], [1.92, 5.762, 3.546], [0.0, 5.762, 4.964], [0.0, 3.841, 6.382], [1.92, 3.841, 7.801], [1.92, 5.762, 9.219], [0.0, 5.762, 10.637], [3.841, 0.0, 0.709], [5.762, 0.0, 2.127], [5.762, 1.92, 3.546], [3.841, 1.92, 4.964], [3.841, 0.0, 6.382], [5.762, 0.0, 7.801], [5.762, 1.92, 9.219], [3.841, 1.92, 10.637], [3.841, 3.841, 0.709], [5.762, 3.841, 2.127], [5.762, 5.762, 3.546], [3.841, 5.762, 4.964], [3.841, 3.841, 6.382], [5.762, 3.841, 7.801], [5.762, 5.762, 9.219], [3.841, 5.762, 10.637]]}, "structure_after_relaxing": {"cell_A": [[7.682, 0.0, 0.0], [0.0, 7.682, 0.0], [0.0, 0.0, 11.261]], "symbols": ["Si", "Ge", "Ge", "Si", "Si", "Si", "Ge", "Si", "Ge", "Ge", "Si", "Si", "Ge", "Ge", "Si", "Ge", "Ge", "Si", "Ge", "Si", "Ge", "Si", "Ge", "Ge", "Ge", "Ge", "Si", "Ge", "Ge", "Si", "Si", "Ge"], "positions_A": [[-0.029, 0.014, 0.704], [1.887, -0.02, 2.116], [1.914, 1.913, 3.576], [-0.008, 1.889, 4.97], [-0.001, -0.014, 6.335], [1.888, -0.023, 7.725], [1.882, 1.88, 9.151], [-0.01, 1.889, 10.579], [-0.0, 3.828, 0.676], [1.908, 3.864, 2.146], [1.884, 5.773, 3.544], [-0.007, 5.795, 4.918], [-0.03, 3.855, 6.305], [1.909, 3.861, 7.751], [1.911, 5.796, 9.122], [-0.007, 5.797, 10.524], [3.871, -0.016, 0.732], [5.795, -0.022, 2.117], [5.769, 1.88, 3.547], [3.85, 1.906, 4.947], [3.841, 0.012, 6.363], [5.793, -0.021, 7.725], [5.8, 1.914, 9.122], [3.849, 1.909, 10.552], [3.841, 3.858, 0.704], [5.774, 3.862, 2.145], [5.799, 5.797, 3.519], [3.848, 5.773, 4.888], [3.872, 3.826, 6.334], [5.775, 3.863, 7.749], [5.771, 5.77, 9.097], [3.848, 5.775, 10.494]]}}, "superlattice_before_relaxing": {"cell_A": [[7.682, 0.0, 0.0], [0.0, 7.682, 0.0], [0.0, 0.0, 33.36]], "symbols": ["Si", "Si", "Si", "Si", "Si", "Si", "Si", "Si", "Si", "Si", "Si", "Si", "Si", "Si", "Si", "Si", "Si", "Si", "Si", "Si", "Si", "Si", "Si", "Si", "Si", "Si", "Si", "Si", "Si", "Sn", "Si", "Si", "Si", "Si", "Si", "Si", "Si", "Si", "Si", "Si", "Si", "Si", "Si", "Si", "Si", "Si", "Si", "Si", "Si", "Ge", "Ge", "Si", "Si", "Si", "Ge", "Si", "Ge", "Ge", "Si", "Si", "Ge", "Ge", "Si", "Ge", "Ge", "Si", "Ge", "Si", "Ge", "Si", "Ge", "Ge", "Ge", "Ge", "Si", "Ge", "Ge", "Si", "Si", "Ge", "Si", "Ge", "Ge", "Si", "Ge", "Ge", "Si", "Si", "Ge", "Si", "Ge", "Si", "Ge", "Ge", "Si", "Ge"], "positions_A": [[0.02, 0.0, 0.713], [1.92, 0.0, 2.059], [1.92, 1.901, 3.404], [0.018, 1.9, 4.775], [0.002, 0.0, 6.18], [1.92, 0.0, 7.548], [1.92, 1.919, 8.916], [0.02, 1.902, 10.321], [0.0, 3.841, 0.688], [1.92, 3.841, 2.058], [1.92, 5.781, 3.404], [0.018, 5.782, 4.775], [0.114, 3.841, 6.075], [1.92, 3.841, 7.541], [1.92, 5.763, 8.916], [0.02, 5.78, 10.321], [3.821, 0.0, 0.713], [5.762, 0.0, 2.06], [5.762, 1.92, 3.429], [3.823, 1.9, 4.775], [3.839, 0.0, 6.18], [5.762, 0.0, 7.556], [5.762, 1.807, 9.022], [3.821, 1.902, 10.321], [3.841, 3.841, 0.688], [5.762, 3.841, 2.059], [5.762, 5.762, 3.429], [3.823, 5.782, 4.775], [3.727, 3.841, 6.075], [5.762, 3.841, 7.548], [5.762, 5.875, 9.022], [3.821, 5.78, 10.321], [0.02, 0.0, 11.692], [1.92, 0.0, 13.038], [1.92, 1.901, 14.383], [0.018, 1.9, 15.755], [0.0, 3.841, 11.667], [1.92, 3.841, 13.037], [1.92, 5.781, 14.383], [0.018, 5.782, 15.755], [3.821, 0.0, 11.692], [5.762, 0.0, 13.039], [5.762, 1.92, 14.409], [3.823, 1.9, 15.755], [3.841, 3.841, 11.667], [5.762, 3.841, 13.038], [5.762, 5.762, 14.409], [3.823, 5.782, 15.755], [7.653, 0.014, 17.172], [1.887, 7.662, 18.584], [1.914, 1.913, 20.045], [7.674, 1.889, 21.439], [7.681, 7.668, 22.803], [1.888, 7.659, 24.193], [1.882, 1.88, 25.62], [7.672, 1.889, 27.047], [7.682, 3.828, 17.145], [1.908, 3.864, 18.615], [1.884, 5.773, 20.013], [7.675, 5.795, 21.387], [7.652, 3.855, 22.774], [1.909, 3.861, 24.22], [1.911, 5.796, 25.591], [7.675, 5.797, 26.993], [3.871, 7.666, 17.2], [5.795, 7.66, 18.585], [5.769, 1.88, 20.016], [3.85, 1.906, 21.415], [3.841, 0.012, 22.832], [5.793, 7.661, 24.193], [5.8, 1.914, 25.59], [3.849, 1.909, 27.021], [3.841, 3.858, 17.173], [5.774, 3.862, 18.614], [5.799, 5.797, 19.988], [3.848, 5.773, 21.357], [3.872, 3.826, 22.803], [5.775, 3.863, 24.218], [5.771, 5.77, 25.565], [3.848, 5.775, 26.963], [7.653, 0.014, 28.433], [1.887, 7.662, 29.846], [1.914, 1.913, 31.306], [7.674, 1.889, 32.7], [7.682, 3.828, 28.406], [1.908, 3.864, 29.876], [1.884, 5.773, 31.274], [7.675, 5.795, 32.648], [3.871, 7.666, 28.461], [5.795, 7.66, 29.846], [5.769, 1.88, 31.277], [3.85, 1.906, 32.676], [3.841, 3.858, 28.434], [5.774, 3.862, 29.875], [5.799, 5.797, 31.249], [3.848, 5.773, 32.618]]}, "superlattice_after_relaxing": {"cell_A": [[7.682, 0.0, 0.0], [0.0, 7.682, 0.0], [0.0, 0.0, 33.36]], "symbols": ["Si", "Si", "Si", "Si", "Si", "Si", "Si", "Si", "Si", "Si", "Si", "Si", "Si", "Si", "Si", "Si", "Si", "Si", "Si", "Si", "Si", "Si", "Si", "Si", "Si", "Si", "Si", "Si", "Si", "Sn", "Si", "Si", "Si", "Si", "Si", "Si", "Si", "Si", "Si", "Si", "Si", "Si", "Si", "Si", "Si", "Si", "Si", "Si", "Si", "Ge", "Ge", "Si", "Si", "Si", "Ge", "Si", "Ge", "Ge", "Si", "Si", "Ge", "Ge", "Si", "Ge", "Ge", "Si", "Ge", "Si", "Ge", "Si", "Ge", "Ge", "Ge", "Ge", "Si", "Ge", "Ge", "Si", "Si", "Ge", "Si", "Ge", "Ge", "Si", "Ge", "Ge", "Si", "Si", "Ge", "Si", "Ge", "Si", "Ge", "Ge", "Si", "Ge"], "positions_A": [[-0.014, -0.005, 0.682], [1.918, -0.001, 2.01], [1.917, 1.891, 3.385], [0.024, 1.898, 4.774], [0.004, 0.0, 6.181], [1.922, 0.001, 7.548], [1.921, 1.919, 8.914], [0.026, 1.898, 10.321], [-0.007, 3.85, 0.697], [1.92, 3.844, 2.056], [1.922, 5.792, 3.388], [0.024, 5.786, 4.772], [0.118, 3.842, 6.071], [1.921, 3.841, 7.539], [1.921, 5.764, 8.914], [0.026, 5.784, 10.323], [3.856, 0.015, 0.699], [5.765, -0.001, 2.072], [5.765, 1.921, 3.437], [3.817, 1.897, 4.768], [3.838, 0.002, 6.179], [5.761, 0.0, 7.557], [5.761, 1.805, 9.026], [3.815, 1.901, 10.324], [3.849, 3.829, 0.703], [5.763, 3.845, 2.074], [5.761, 5.764, 3.44], [3.817, 5.786, 4.773], [3.724, 3.841, 6.069], [5.761, 3.841, 7.547], [5.761, 5.878, 9.027], [3.815, 5.782, 10.325], [0.033, 0.001, 11.703], [1.922, 0.001, 13.082], [1.919, 1.925, 14.42], [-0.01, 1.895, 15.764], [0.004, 3.84, 11.659], [1.916, 3.839, 13.04], [1.916, 5.756, 14.414], [-0.01, 5.784, 15.761], [3.808, 0.001, 11.701], [5.76, 0.001, 13.022], [5.762, 1.918, 14.389], [3.849, 1.923, 15.758], [3.837, 3.84, 11.668], [5.766, 3.839, 13.023], [5.764, 5.763, 14.383], [3.849, 5.757, 15.743], [7.657, -0.002, 17.146], [1.89, 7.663, 18.565], [1.913, 1.909, 20.035], [7.674, 1.885, 21.431], [7.681, 7.665, 22.796], [1.886, 7.658, 24.19], [1.879, 1.876, 25.623], [7.672, 1.886, 27.056], [7.675, 3.84, 17.136], [1.91, 3.86, 18.602], [1.889, 5.773, 19.998], [7.675, 5.796, 21.37], [7.652, 3.856, 22.765], [1.908, 3.86, 24.219], [1.91, 5.798, 25.592], [7.675, 5.799, 26.999], [3.867, 7.675, 17.153], [5.79, 7.661, 18.557], [5.77, 1.873, 20.006], [3.85, 1.904, 21.408], [3.841, 0.012, 22.829], [5.794, 7.66, 24.191], [5.802, 1.912, 25.593], [3.848, 1.905, 27.026], [3.847, 3.846, 17.155], [5.772, 3.857, 18.611], [5.794, 5.801, 19.971], [3.848, 5.775, 21.349], [3.873, 3.825, 22.798], [5.777, 3.863, 24.217], [5.772, 5.771, 25.566], [3.848, 5.779, 26.965], [7.651, 0.013, 28.45], [1.884, 7.66, 29.867], [1.918, 1.919, 31.322], [7.672, 1.925, 32.712], [7.684, 3.828, 28.413], [1.912, 3.867, 29.885], [1.886, 5.768, 31.297], [7.673, 5.761, 32.675], [3.873, 7.664, 28.479], [5.797, 7.659, 29.874], [5.766, 1.897, 31.289], [3.853, 1.918, 32.706], [3.839, 3.861, 28.433], [5.769, 3.866, 29.875], [5.797, 5.784, 31.269], [3.851, 5.767, 32.653]]}, "run_times": ["r²SCAN+rVV10 relaxation of a strained layer in VASP, 2 runs (32 atoms): 949 to 1,274 s each on 16 vCPUs (Intel Xeon).", "r²SCAN and HSE06 levels of a strained layer in VASP, 2 runs (32 atoms): 376 to 2,419 s each on 16 vCPUs (AMD EPYC, Intel Xeon).", "r²SCAN levels of a strained layer, without and with spin–orbit coupling, in VASP, 2 runs (32 atoms): 212 to 833 s each on 16 vCPUs (AMD EPYC).", "r²SCAN relaxation of the superlattice in VASP (96 atoms): 729 s on 60 vCPUs (Intel Xeon)."]}